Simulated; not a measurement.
{"formula": "Ac2Al3Si", "space_group": "Pmm2", "property": "optical response and colour of a metal", "method": {"name": "r²SCAN", "program": "dft", "known_error": "In our tests on 21 metals, its reflectance near 633 nm missed the measured one by 4 percentage points in the median, but by 19 to 28 in copper, TiN and AuAl₂, and in an earlier test by 38 in VN."}, "notes": ["The spectrum is that of independent particles, without local fields or spin–orbit coupling. The free electrons' damping isn't calculated, but taken as 0.1 eV. The transitions between bands are smeared by 0.1 eV, and their lifetimes, which would smooth peaks and dips, are left out.", "A reflectance is a flat surface's at normal incidence, and the colour is that of its mirror reflection in daylight. They and ε are means over polarisations. The film is free-standing and has that mean ε, and the sunlight is AM1.5G. The sphere is far smaller than the wavelength, and a value for a range is a mean over photon energy. The dip is the lowest clear local minimum from 390 to 750 nm, and its place is only rough.", "The lowest plasmon is taken as the first energy at which ε₁ rises through zero with an ε₂ under 2, or under 5 if that zero is sharp. The strongest peak of energy loss can lie far higher. Over 8 eV ε₁ often grazes zero, so the plasmon can be many eV wide, and another zero could have counted. Its energy hasn't been tested against measurement."], "structure": {"cell": {"a": 4.407, "b": 4.746, "c": 7.622}, "sites": [["Ac", "1a", 0, 0, 0], ["Ac", "1c", 0.5, 0, 0.4877], ["Al", "1b", 0, 0.5, 0.3247], ["Al", "1b", 0, 0.5, 0.6637], ["Al", "1d", 0.5, 0.5, 0.8317], ["Si", "1d", 0.5, 0.5, 0.1592]], "relaxed_in": "r²SCAN", "starting_structure": "a calculated one from the Alexandria database"}, "values": {"unscreened_plasma_energy_of_free_electrons_eV": 3.18, "least_unscreened_plasma_energy_over_polarisations_eV": 2.79, "polarisation_of_plasmon_and_onset": "along a", "lowest_plasmon_eV": 12.44, "interband_onset_eV": null, "reflectance_percent": {"450 nm": 48, "550 nm": 47, "633 nm": 52, "650 nm": 52}, "permittivity_at_633_nm": {"ε1": 1.1, "ε2": 19}, "dip_in_reflectance": {"wavelength_nm": 530, "reflectance_percent": 46}, "interband_ε2": {"0.5 eV": 17, "0.75 eV": 9.4, "1 eV": 18, "1.25 eV": 29, "1.5 eV": 31, "2 eV": 18, "3 eV": 16, "5 eV": 6.6}, "colour_CIELAB": {"L*": 75, "a*": 3, "b*": 0, "C*": 3}, "sunlight_absorbed_by_an_opaque_piece_percent": 48, "daylight_through_a_10_nm_film_percent": 27, "width_of_hyperbolic_range_eV": 0.0, "absorption_of_a_small_sphere_in_water_um2_per_um3": {"400 to 700 nm": 14, "700 to 1350 nm": 4.0}, "mean_interband_ε2_from_800_to_2500_nm": 20}, "ground_state": {"method": "r²SCAN", "program": "dft", "energy_above_hull_meV_per_atom": 0, "magnetic_order": "none"}, "notes_on_the_results": {"notes": ["The free electrons' plasma energy is 3.18 eV (3.6 along a, 2.8 along b and 3.1 along c). The plasmon is given for light polarised along a, where the crystal conducts best. That polarisation's ε₁ first rises through zero at 0.66 eV, but with an ε₂ of 12 that is too damped to count as a plasmon. The lowest zero that is sharp, or has little loss, is the plasmon at 12.44 eV.", "Up to 8 eV, the mean ε₂ of the transitions between bands has a local peak of 32 at 1.4 eV. For light polarised along a, the ε₂ of the transitions between bands is already over 1 at 0.3 eV, the lowest energy that is looked at, so no onset is given. A clear window, in which it stays under 1 just above the plasmon, is looked for only where the plasmon lies under 5 eV.", "At 633 nm, by axis, ε is 3.0 + 20i along a, −0.22 + 17i along b and 0.52 + 19i along c.", "The absorption of a small sphere of it in water has no strong, clear peak between 0.5 and 5 eV, but rises to 86 μm² per μm³ by 5 eV. The sphere's plasmon needs ε₁ near −3.5 and a small ε₂.", "From 2.81 eV to 4.30 eV, ε₁ is negative for one polarisation and positive for another, and that is the widest of several such stretches. But to count as hyperbolic it has to be larger in size than ε₂ in both, and no such range is 0.05 eV wide. Within that stretch it comes nearest at 3.39 eV, where ε is −3.8 + 18i along a, 2.3 + 12i along b and −2.7 + 16i along c."]}, "run_times": {"this_property": ["r²SCAN single point with independent-particle optics (6 atoms, 392 k-points, 69 empty bands, k·p interpolation between the k-points): 11 min on 4 vCPUs (AMD EPYC)."]}}